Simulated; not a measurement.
{"formula": "NdTeCl", "space_group": "P4/nmm", "property": "lattice thermal conductivity", "of": {"temperature_K": 600}, "method": {"name": "the phonons' Boltzmann equation with three-phonon, four-phonon and isotope scattering, and wave-like tunnelling between branches, on forces from r²SCAN+rVV10", "program": "Our DFT code, phono3py 4.13 and FourPhonon 1.3, with our own scripts for the force constants", "known_error": "In our test of r²SCAN near 300 K on 44 crystals that are bonded in three dimensions, it lay typically 13% above single crystals' measured values and 50% above polycrystals', and one in ten was off by a factor of 2."}, "notes": ["The crystal is taken as perfectly ordered, and any mixing of its elements on one kind of site, as in a solid solution, would usually lower the conductivity, and greatly if their masses differ widely.", "The conductivity is a mean over directions, for the perfect lattice as it is at 0 K, whether or not that survives to this temperature.", "The force constants were fitted to the forces in 108 randomly displaced supercells, with Born charges found by perturbation theory in our DFT code with r²SCAN.", "The strongest bonds set the cubic forces' share, which says little of a loosely held atom.", "The carriers' medians are weighted by the heat that each mode carries, and that of the free path needn't be the product of the other two. These medians follow whichever modes still carry the heat, so more scattering can raise them.", "Branches are counted from the lowest at each wavevector.", "The phonons' mesh has 2,025 wavevectors, and a listed mode's share of the heat is that of all its equivalent wavevectors together. The modes nearest Γ also stand for the longer waves that the mesh misses, so their shares, and those of the lowest frequencies, depend on the mesh.", "Tunnelling between branches is in the conductivity, and is left out of the shares of the heat and of the medians.", "The 4f levels of Nd, which scatter phonons and hold heat in a real crystal, are left out.", "Wavevectors q are in the reciprocal axes of the conventional cell.", "Our tests of these vibrations against measurement had no crystal with a partly filled 4f shell in the core.", "The values leave out spin–orbit coupling.", "The remaining notes are on the crystal's structure and ground state.", "Nd is calculated as trivalent, with its 4f electrons held in the core, so their moment and levels are left out. Its PAW file is pslibrary's, regenerated with an added f projector that was set by agreement with VASP.", "With spin–orbit coupling a gap in r²SCAN+rVV10 is usually too narrow, so it needn't be nearer the real one than the gap without.", "The ground state's values with spin–orbit coupling are our DFT code's without it, plus the changes that VASP finds in r²SCAN, since our DFT code can't add it with our PAW files that hold 4f electrons in the core."], "caution": "The crystal's structure or ground state is in some doubt; see the notes after the results.", "values": {"conductivity_W_per_m_K": 2.2, "conductivity_by_axis_W_per_m_K": {"a": 2.4, "b": 2.4, "c": 1.8}, "isotopically_pure_conductivity_W_per_m_K": 2.2, "conductivity_in_100_nm_grains_W_per_m_K": 1.9, "conductivity_by_axis_within_one_100_nm_grain_W_per_m_K": {"a": 2.1, "b": 2.1, "c": 1.4}, "frequency_below_which_heat_is_carried_in_100_nm_grains_cm-1": {"50%": 75, "90%": 198}, "percent_of_heat_by_the_lowest_three_branches_in_100_nm_grains": 47, "lattice_thermal_diffusivity_mm2_per_s": 1.4, "isochoric_heat_capacity_MJ_per_m3_K": 1.52, "heat_carriers": {"median_free_path_nm": 5.9, "median_speed_km_per_s": 2.3, "median_lifetime_ps": 3.1, "percent_of_heat_capacity_that_carries_half_the_heat": 5.2}, "frequency_below_which_heat_is_carried_cm-1": {"50%": 68, "90%": 194}, "percent_of_heat_by_frequency_cm-1": {"0 to 25": 15, "25 to 50": 21, "50 to 75": 20, "75 to 100": 14, "100 to 125": 7, "125 to 150": 5, "150 to 175": 5, "175 to 200": 5, "200 to 225": 5, "over 225": 4}, "percent_of_heat_by_branch": {"1": 20, "2": 14, "3": 19, "4": 6, "5": 8, "6": 2, "7 to 18": 31}, "modes_that_carry_the_most_heat": [{"branch": 3, "at": "q = (1/15, 0, 0)", "equivalent_wavevectors": 4, "frequency_cm-1": 20, "speed_km_per_s": 3.9, "lifetime_ps": 35, "percent_of_heat": 2.6}, {"branch": 3, "at": "q = (0, 0, 1/9)", "equivalent_wavevectors": 2, "frequency_cm-1": 20, "speed_km_per_s": 4.4, "lifetime_ps": 52, "percent_of_heat": 2.1}, {"branch": 3, "at": "q = (1/15, 0, 1/9)", "equivalent_wavevectors": 8, "frequency_cm-1": 28, "speed_km_per_s": 4.1, "lifetime_ps": 16, "percent_of_heat": 2.1}, {"branch": 1, "at": "q = (1/15, 0, 1/9)", "equivalent_wavevectors": 8, "frequency_cm-1": 15, "speed_km_per_s": 2.3, "lifetime_ps": 42, "percent_of_heat": 1.7}, {"branch": 1, "at": "q = (1/15, 0, 0)", "equivalent_wavevectors": 4, "frequency_cm-1": 11, "speed_km_per_s": 2.2, "lifetime_ps": 44, "percent_of_heat": 1.1}, {"branch": 1, "at": "q = (1/15, 1/15, 0)", "equivalent_wavevectors": 4, "frequency_cm-1": 13, "speed_km_per_s": 1.9, "lifetime_ps": 62, "percent_of_heat": 0.9}, {"branch": 3, "at": "q = (1/15, 0, 2/9)", "equivalent_wavevectors": 8, "frequency_cm-1": 44, "speed_km_per_s": 4.1, "lifetime_ps": 8.3, "percent_of_heat": 0.9}, {"branch": 2, "at": "q = (1/15, 0, 1/9)", "equivalent_wavevectors": 8, "frequency_cm-1": 17, "speed_km_per_s": 2.6, "lifetime_ps": 16, "percent_of_heat": 0.8}], "heat_capacity_weighted_anharmonic_linewidth_percent_of_frequency": 3.9, "cubic_forces_at_classical_thermal_displacements_percent_of_harmonic": 23, "four_phonon_percent_of_heat_carrying_phonons_scattering": 13, "tunnelling_percent_of_conductivity": 7}, "structure": {"origin_choice": 2, "cell": {"a": 4.453, "c": 8.188}, "sites": [["Nd", "2c", 0.25, 0.25, 0.2393], ["Te", "2c", 0.25, 0.25, 0.6357], ["Cl", "2a", 0.75, 0.25, 0]], "relaxed_in": "r²SCAN+rVV10", "starting_structure": "a calculated one from the Materials Project"}, "ground_state": {"method": "r²SCAN+rVV10", "program": "our DFT code", "energy_above_hull_meV_per_atom": 0, "magnetic_order_without_4f_moments": "none"}, "notes_on_the_results": {"notes": ["The conductivity would be 16% higher without four-phonon scattering, and 2% lower in the relaxation-time approximation.", "Our own correction for the longest sound waves, which phono3py's mesh samples poorly, gives 6% of the conductivity.", "The grains' walls are taken to scatter every phonon. The conductivity in grains includes 0.15 W/(m K) of tunnelling, which was calculated again with the walls' scattering added to the modes' widths. The values by axis within one grain include tunnelling.", "Tunnelling isn't calculated again for the mean values without four-phonon scattering and with one isotope of each element, but is held at 0.15 W/(m K).", "By the fitted force constants, the lowest optical mode at Γ is 67 cm⁻¹, moving the atoms mostly perpendicular to c, with 69% of its kinetic energy on Nd and 31% on Te; and the lowest mode of the waves that double the cell, at Z, is 40 cm⁻¹, moving the atoms mostly perpendicular to c, with 60% of its kinetic energy on Te and 39% on Nd. A mode can be low because its atoms are heavy, so these shares needn't show which atom is held most loosely.", "A separate calculation of its harmonic spectrum, by frozen waves, found no imaginary mode at its own wavevectors.", "The remaining notes are on the crystal's structure and ground state.", "The ground state's band edges weren't searched for again with spin–orbit coupling, so its gap with that may be too wide.", "At its size, the gap in r²SCAN+rVV10 is typically 20 to 40% too narrow, by our tests, and can be under half the real one."]}, "run_times": {"this_property": ["Drawing of randomly displaced supercells: 1 s on 4 vCPUs (AMD EPYC).", "Our DFT code, r²SCAN+rVV10 single point, 70 runs: from 8 s (24 atoms, 12 k-points) to 23 s (30 atoms, 3×3×3 k-mesh) on 16 vCPUs (AMD EPYC), summing to 13 min.", "Our DFT code, r²SCAN+rVV10 single point, 42 runs: from 13 s (18 atoms, 12 k-points) to 24 s (24 atoms, 2×2×2 k-mesh) on 4 vCPUs (AMD EPYC), summing to 13 min.", "Our DFT code, r²SCAN DFPT permittivity and Born charges with their ground state (6 atoms, 216 k-points, 288-point k-mesh for the field's response in a reduced basis, 1,440-point k-mesh for the sum of the electric susceptibility): 92 s on 16 vCPUs (AMD EPYC).", "phono3py and FourPhonon, phonon Boltzmann transport with three-phonon scattering and randomly sampled four-phonon processes, after a fit of force constants to given forces (6 atoms, 2,025 three-phonon q-points): 5.4 min on 16 vCPUs (AMD EPYC).", "Together these used 6.3 vCPU-hours."]}}